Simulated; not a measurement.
{"property": "binding of a point defect to a dislocation", "host": "AlAs", "host_structure": "zinc-blende", "dislocation": "30° Shockley partial", "burgers_vector": "1/6⟨112⟩, 2.32 Å long", "line": "⟨110⟩", "glide_plane": "{111}", "core": "Al core", "form": "glide set, with its core atoms paired along the line", "defect": "Cd in place of Al", "series": ["Substitutes for Al, and its vacancy, at the 30° Shockley partial (Al core) in AlAs, by defect", "Cd in place of Al at the dislocations of AlAs, by dislocation"], "definition": "The defect's energy in the perfect crystal less that at its best place found at the core, each over the same cell without it, so that a positive value means attraction. The defect is defined by the atoms added and removed, and may take any shape. The main value has the Fermi level at the middle of each method's own gap, and on each side the charge that HSE06 makes stable there, among those found. The cores' own bands keep their filling.", "cell": "A periodic cell of 576 atoms, 16.1 Å long along the line, has two straight dislocations of opposite sign, joined by a ribbon of intrinsic stacking fault. Each lies 19 Å from the nearest other, and the cell was strained to cancel its mean stress, except along the line. The two cores are chemically unlike, and can carry opposite charges, which shifts each one's electrostatic potential. One dislocation takes the defect.", "method": "Plane-wave PAW DFT in our DFT code, at 0 K, with no vibrations or spin–orbit coupling. Every run has a cutoff of 330 eV (the middle of its fade, and below the program's default for many elements), with our DFT code's larger frozen core for As, and Gaussian smearing of 0.01 eV. r²SCAN relaxed the structures, at its own lattice. The values in HSE06 and a dielectric-dependent r²SCAN hybrid (12.1% exact exchange, which is 1/ε∞ in r²SCAN) are single points on those. Each supercell's energy follows our DFT code's search for lower electronic states, magnetic ones included. The reference is a perfect supercell of 576 atoms with the same length along the line. Forces are under 0.02 eV/Å, at the k-point (¼, ¼, ¼). Charged cells have Kumagai and Oba's correction, with r²SCAN's static permittivity (a mean of 10.3), and the two cells are aligned by the potential at the atoms farthest from the cores. A charge counts only where our own test finds its carriers bound to the defect, and not spread through the cell or along a core. A carrier that only a hybrid's own relaxation would trap is missed.", "search": "At the core the learned potential PET-MAD made 62 relaxations, from unlike sites and from random leaps. At each charge of the main search another learned potential relaxed 42 starts. DFT relaxed 25 structures: the lowest of those and some sites picked for their strain or bonding, and at other charges its own lowest and some with a bond opened. The perfect crystal was searched likewise, with 5 in DFT.", "known_errors": "This kind of calculation missed its small check against measurements. In Si, r²SCAN binds neutral O 44% and neutral B 90% more strongly than measured, and neutral Au 53% more weakly, though measurements average over sites. A weaker check of sites, mostly against images of nitride alloys, passed with 9 of 10: in eight cases in GaN, AlN and diamond (four from one experiment) r²SCAN puts the solute on the observed side of the core, as its size alone would, and in GaN it picks the dislocation that gathers more Al, but not the one that gathers more Mg. Binding energies in other hosts, and the charge levels, are unchecked. In 15 repeats, a cell with 1.8 times the atoms changed r²SCAN's binding by 0.025 eV (3%) on average, and by up to 0.08 eV (20%) for a charged dopant in GaAs. In 5, a longer line changed it by 0.016 eV (1%) on average. In 29 random cases, two searches from different seeds, one twice as wide and neither with exchanges of atoms, gave main values within 0.05 eV in 25. For a vacancy and an interstitial in SiC they differed by 0.6 and 0.7 eV (19 and 66%). In 6 cases the energy at some charge differed by over 0.1 eV, so the other charges and the levels are less sure. On 67 bindings in 14 semiconductors, r²SCAN in VASP differed by 0.024 eV (2%) on average, and at most by 0.18 eV (43%), for Cu in InP. That leaves out five in which VASP ended in another spin state, and those in which it gave no value. In 58 tests of r²SCAN, PBEsol and RPBE on small cells, these settings gave forces within 0.5% of those at 600 eV with the default cores.", "doubts": ["A charged defect's binding here includes the electrostatic potential of a charged line, which depends on the distance to the other core, and in a real crystal on its screening."], "charge": {"at_the_core": 1, "in_the_perfect_crystal": -1}, "binding_energy_eV": {"r²SCAN": 0.71, "HSE06": 0.85, "dielectric-dependent r²SCAN hybrid": 0.82}, "agreement": "All find attraction. They span 0.14 eV, or 18% of their mean size.", "by_charge": {"+3": {"r²SCAN at the core": "3 As at 2.53–2.54 Å, 0.0 μB, but not stable while the clean core is neutral, so the core itself may hold these carriers", "r²SCAN in the perfect crystal": "not calculated"}, "+2": {"r²SCAN at the core": "3 As at 2.52–2.54 Å, 1.0 μB, but not stable while the clean core is neutral, so the core itself may hold these carriers", "r²SCAN in the perfect crystal": "not calculated"}, "+1": {"r²SCAN at the core": "3 As at 2.52–2.54 Å, 0.0 μB", "r²SCAN in the perfect crystal": "leaves holes in a band"}, "0": {"r²SCAN at the core": "3 As + 1 Al at 2.56–2.91 Å, 1.0 μB", "r²SCAN in the perfect crystal": "4 As at 2.59–2.64 Å, 1.0 μB", "binding_eV": {"r²SCAN": 1.03}}, "−1": {"r²SCAN at the core": "4 As at 2.62–2.65 Å, 0.0 μB", "r²SCAN in the perfect crystal": "4 As at 2.60 Å, 0.0 μB", "binding_eV": {"r²SCAN": 0.16, "HSE06": 0.16}}}, "charge_levels": {"about": "Transitions between the charges that count, in eV above the perfect crystal's valence edge, so with no shallow, hydrogen-like ones. HSE06 has only the charges that r²SCAN makes stable, or nearly so, in or near its gap, at the core or in the crystal. The core's are given only within the window in which the clean core stays neutral, as judged by the clean array's bands and by opening a bond to trap two carriers.", "r²SCAN": {"crystal's_gap": 1.81, "in_the_perfect_crystal": {"0/−1": 0.15}, "window": [0.69, 1.4], "at_the_core": {"+1/−1": 1.18}, "binding_eV_with_the_Fermi_level_at_the_window's_ends": [1.14, 0.16]}, "HSE06": {"crystal's_gap": 2.09, "in_the_perfect_crystal": {"0/−1": 0.19}, "window": [0.86, 1.83], "at_the_core": {"+1/−1": 1.39}, "binding_eV_with_the_Fermi_level_at_the_window's_ends": [1.22, 0.16]}}, "by_place": {"about": "r²SCAN's binding at each unlike place that it relaxed, with the charge −1 there and in the perfect crystal. It leaves out 3 where the defect didn't hold that charge or the other dislocation changed, which may be lower.", "columns": ["x from the core's middle (Å)", "y", "the clean site's volume (% over the crystal's)", "nearest atoms", "binding (eV)"], "rows": [[1.8, -2.9, 4.5, "4 As at 2.62–2.65 Å", 0.16], [1.9, -2.9, 3.7, "4 As at 2.62–2.65 Å", 0.14], [-9.8, -9.5, 0.1, "4 As at 2.60 Å", -0.01, "between the dislocations"], [0.2, 0.5, 0.9, "3 As + 1 Al at 2.60–2.65 Å", -0.4], [-1.0, 3.8, -4.9, "4 As at 2.57–2.61 Å", -0.43]]}, "structures_in_r²SCAN": {"about": "Of the main states. Atoms are given in Å from the guest, with z along the line, and at the core y normal to {111}. The crystal's nearest neighbours are 2.46 Å apart. A Löwdin charge depends on its basis, and suits only a comparison of the two places.", "clean_core": {"period_ang": 8.03, "in_8.03_ang_of_line": {"rings_of_3_4_5_or_7_atoms": {"5": 3}, "atoms_without_their_four_usual_neighbours": {"Al bonded to 1 Al and 3 As": 2}}, "shortest_and_longest_bonds_ang": {"Al–As": [2.41, 2.56], "Al–Al": [2.59, 2.59]}, "least_and_greatest_bond_angle_deg": [87, 128]}, "at_the_core": {"ang_from_the_core's_middle": 0.6, "side": "the extra half-plane's (compressed)", "clean_site's_Voronoi_volume_percent_over_the_crystal's": 0.9, "clean_site's_neighbours": {"Al": 1, "As": 3}, "electron's_potential_energy_at_the_clean_site_over_the_far_atoms'_eV": 0.92, "nearest_atoms": "3 As at 2.52–2.54 Å", "ang_off_its_site": 0.81, "host_atoms_that_moved_over_0.3_bonds": 0, "Lowdin_charge_e": 1.22, "moment_added_to_the_cell_muB": 0.0, "charge_correction_eV": 0.07, "atoms": ["Cd 0.00 0.00 0.00", "As -2.23 -1.11 0.39", "As 2.21 -1.10 -0.59", "As 0.01 2.54 -0.01", "Al 3.21 -0.20 1.51", "Al -3.29 -0.19 -1.63", "Al 2.32 3.19 -0.21", "Al -1.17 3.20 -1.99", "Al -1.17 3.21 2.00", "Al -1.86 -3.50 0.67", "Al 1.83 -3.51 -0.89", "Al -3.34 -0.20 2.33", "As 1.93 -0.99 3.49", "Al 0.01 0.05 -4.11", "Al 3.29 -0.17 -2.54", "As -2.07 -1.03 -3.63"]}, "in_the_perfect_crystal": {"nearest_atoms": "4 As at 2.60 Å", "ang_off_its_site": 0.0, "host_atoms_that_moved_over_0.3_bonds": 0, "Lowdin_charge_e": 1.29, "moment_added_to_the_cell_muB": 0.0, "charge_correction_eV": 0.08, "atoms": ["Cd 0.00 0.00 0.00", "As 1.23 -0.87 2.12", "As 1.23 -0.87 -2.12", "As -2.45 -0.87 0.00", "As 0.00 2.60 0.00", "Al 0.02 -0.02 4.02", "Al 0.02 -0.02 -4.03", "Al -3.50 -0.02 2.00", "Al -1.15 3.31 2.00", "Al 2.31 3.31 0.00", "Al -2.35 -3.28 0.00", "Al -3.50 -0.02 -2.00", "Al -1.15 3.31 -2.00", "Al 3.49 -0.02 2.03", "Al 3.49 -0.02 -2.03", "Al 1.18 -3.28 2.03", "Al 1.18 -3.28 -2.03"]}}, "run_times": ["r²SCAN relaxation of the host alone in the dipole's cell, with a search for lower electronic states, in our DFT code (576 atoms): 28 s on one H100.", "a search of a defect's sites and shapes, with the learned potential PET-MAD, 2 runs (576 atoms): 236 to 244 s each on 16 vCPUs (AMD EPYC 9755).", "r²SCAN relaxation of the defect in the dipole's cell, with a search for lower electronic states, in our DFT code, 25 runs (576 atoms): 28 to 168 s each on one H100.", "relaxations with a learned potential, and not DFT, 8 runs (576 atoms): 3 to 8 s each on one shared H100.", "r²SCAN relaxation of the host after the guest has left, in the dipole's cell, with a search for lower electronic states, in our DFT code, 3 runs (576 atoms): 44 to 53 s each on one H100.", "HSE06 single point of the defect in the dipole's cell, with a search for lower electronic states, in our DFT code, 4 runs (576 atoms): 47 to 57 s each on one H100.", "HSE06 single point of the host alone in the dipole's cell, with a search for lower electronic states, in our DFT code (576 atoms): 48 s on one H100.", "r²SCAN relaxation of carriers that the clean core traps, in the dipole's cell, with a search for lower electronic states, in our DFT code, 2 runs (576 atoms): 27 to 141 s each on one H100.", "HSE06 single point of carriers that the clean core traps, in the dipole's cell, with a search for lower electronic states, in our DFT code (576 atoms): 49 s on one H100.", "dielectric-dependent r²SCAN hybrid single point of the defect in the dipole's cell, with a search for lower electronic states, in our DFT code (576 atoms): 69 s on one H100.", "dielectric-dependent r²SCAN hybrid single point of the host alone in the dipole's cell, with a search for lower electronic states, in our DFT code (576 atoms): 67 s on one H100.", "r²SCAN relaxation of the host alone in the perfect supercell, with a search for lower electronic states, in our DFT code (576 atoms): 24 s on one H100.", "r²SCAN relaxation of the defect in the perfect supercell, with a search for lower electronic states, in our DFT code, 5 runs (576 atoms): 27 to 72 s each on one H100.", "HSE06 single point of the defect in the perfect supercell, with a search for lower electronic states, in our DFT code, 2 runs (576 atoms): 50 to 62 s each on one H100.", "HSE06 single point of the host alone in the perfect supercell, with a search for lower electronic states, in our DFT code (576 atoms): 50 s on one H100.", "dielectric-dependent r²SCAN hybrid single point of the defect in the perfect supercell, with a search for lower electronic states, in our DFT code (576 atoms): 69 s on one H100.", "dielectric-dependent r²SCAN hybrid single point of the host alone in the perfect supercell, with a search for lower electronic states, in our DFT code (576 atoms): 72 s on one H100."]}